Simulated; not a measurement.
{"material": "amorphous SiO₂/largely crystalline HfO₂ with an oxide layer of 75% P and 25% Al", "family": "dipole layers between amorphous silica and largely crystalline hafnia", "design": {"dopant": "P", "codopant": "Al", "share": 25}, "added_cations_1e14_per_cm2": {"Al": 1.81, "P": 5.44}, "method": "Learned potentials made this structure. NEP89 quenched the two films, and PET-MAD relaxed them, and then, with every mass set to 25 u, melted the middle of the stack at 5000 K, held it at 3200 K for 4.5 ps, cooled it to 1400 K in 9 ps and then to 100 K, and relaxed it. r²SCAN at 500 eV (PAW, Γ point, dipole correction) then relaxed it for up to 12 steps, towards 0.12 eV/Å. Atoms tagged 0 stayed where the potentials put them, and those tagged 2 moved as one body. The undoped stacks' and crystalline oxides' values were calculated beforehand in the DFT code, with the same PAW files. A threshold shift is the vacuum step of a blank, which is the same stack with a layer of HfO₂, less this stack's. In trials with P alone, no chain of bonds joined the silica to the hafnia in 3 of 16 cells. The shift of such a cell is that of two separate faces with the oxide between them, and not of a bonded gate stack.", "check_against_measurements": "This method missed its check: for six elements, differences between mean shifts were 0.32 V off, where 0.25 was allowed and predicting no change gives 0.44. That supports a large change's direction, and not its size. The other quantities are unchecked. Measured with Al alone, in other stacks: +40 mV for each 10¹⁴/cm² (Suarez-Segovia et al., IEEE Electron Device Letters), and +0.12 V for 0.56 nm of its oxide (Zheng et al., IEEE Transactions on Electron Devices, 2022). No measured shift was compared for P.", "limits": "There is no silicon channel, gate metal or fixed charge, and the layer was put at the interface by hand. The potentials have no explicit long-range electrostatics. PET-MAD's energies favour large dipoles more than r²SCAN's do, so it probably exaggerates differences between layers. The slab's free faces can set its gap. The melt's height is fixed by an assumed volume for each oxide, which the added thickness mostly repeats.", "note": "This is one small glass. Its step scatters from glass to glass by 0.6 to 1.2 V, depending on the layer, so only the mean of many is a prediction. A state's shares are as the DFT code divides it among the atoms, and another division would give other shares.", "zero_of_the_shifts": "The blank only adds HfO₂ to HfO₂, which should shift nothing, yet its vacuum step lies 0.26 ± 0.05 V from that of the stack with no layer, for an unknown cause. So the zero of these shifts is unsure by about that much, and those from the blank were mostly more negative than the measured ones.", "threshold_shift_of_all_cells_V": {"mean": -0.291, "standard_error": 0.093, "cells": 126, "mean_from_the_stack_with_no_layer": -0.027}, "r2SCAN": {"vacuum_step_hafnia_less_silica_eV": 0.521, "slab_gap_eV": 3.689, "highest_filled_state_shares": {"O": 0.96, "Si": 0.0, "Hf": 0.04, "P": 0.0, "Al": 0.0}, "lowest_empty_state_shares": {"O": 0.69, "Si": 0.28, "Hf": 0.03, "P": 0.0, "Al": 0.0}, "threshold_shift_V": -1.068, "largest_force_left_eV_per_angstrom": 0.054, "dopants": {"Al": {"effective_coordination_number": 3.97, "oxygen_bond_angstrom": 1.772, "share_of_its_oxygens_on_Si": 0.14, "share_of_its_oxygens_on_Hf": 0.57}, "P": {"effective_coordination_number": 3.96, "oxygen_bond_angstrom": 1.535, "share_of_its_oxygens_on_Si": 0.12, "share_of_its_oxygens_on_Hf": 0.75}}, "Si_O_Si_bridges": 44, "oxygens_on_one_Si": 8, "O_O_bonds": 0}, "structure_from_the_learned_potentials": {"cell_angstrom": [10.5, 10.5, 30.0], "elements": "O O Si Si O O O O O Si O O O Si Si Si O O Si O Si O O Si O Si O Si O O O O O O O Si Si O Si O Si Si Si O O O Si Si O Si O O O O Si O O Si O O O O O O Si O O O O O Si O Hf O O O O Hf Hf Hf O O O O O Hf O Hf O Hf O O O O Hf Hf O O Hf O O O Hf Hf Hf O O O O Hf O O Hf O O Hf Hf O O O O O O O O Hf O Hf O O O O Hf O O O Hf Hf O Hf O O Hf O O O O P O P O O O O O Al P O O P O P O O O P Al O O O", "tags": "01011100010100111110101100111011011000000010000101000001101110110101001122121222111121212111222212121112122211222112112212211112111212212221121211111111111111111111111111", "positions_angstrom": [[4.548, 9.423, 6.359], [9.827, 3.438, 9.444], [1.286, 8.733, 8.968], [0.164, 2.126, 9.949], [9.447, 2.826, 17.027], [3.496, 0.992, 10.588], [8.358, 1.677, 8.53], [8.595, 7.397, 7.823], [8.01, 4.345, 7.635], [5.12, 6.906, 10.047], [7.079, 8.586, 5.87], [9.653, 1.117, 10.844], [4.397, 6.359, 8.746], [4.321, 5.8, 7.25], [7.369, 8.592, 10.856], [2.621, 10.359, 11.276], [8.758, 8.551, 10.016], [7.251, 4.579, 12.075], [7.545, 5.862, 11.143], [0.946, 1.65, 8.512], [9.355, 7.246, 9.25], [2.76, 8.645, 8.281], [5.898, 1.155, 9.705], [4.074, 3.566, 14.053], [8.089, 6.135, 5.644], [7.242, 4.876, 6.29], [7.469, 7.32, 11.904], [4.506, 1.968, 9.829], [7.381, 10.076, 11.437], [6.336, 0.711, 5.388], [5.947, 8.318, 10.054], [2.55, 6.804, 15.295], [6.229, 2.314, 7.427], [3.849, 3.179, 15.602], [2.861, 3.008, 13.119], [0.662, 1.818, 6.901], [0.393, 9.435, 6.294], [3.767, 2.085, 8.361], [6.037, 2.273, 5.829], [2.039, 2.406, 6.325], [8.977, 3.139, 8.099], [6.831, 1.205, 8.428], [8.307, 0.881, 11.753], [0.237, 0.528, 5.995], [6.647, 10.227, 7.807], [4.456, 2.57, 5.688], [3.451, 2.866, 6.944], [4.031, 6.509, 14.806], [1.895, 8.942, 5.852], [1.592, 2.188, 12.588], [9.952, 2.892, 6.816], [6.951, 3.549, 5.318], [3.434, 4.455, 7.226], [9.718, 8.455, 5.7], [8.378, 7.651, 6.236], [5.036, 3.226, 10.767], [1.237, 2.636, 11.051], [3.227, 8.516, 6.707], [5.05, 6.602, 16.017], [0.362, 2.329, 13.624], [8.524, 0.611, 13.359], [3.613, 6.975, 6.379], [5.475, 3.052, 13.36], [6.23, 5.771, 10.212], [6.135, 9.835, 6.309], [8.857, 5.963, 10.155], [0.512, 7.299, 9.145], [2.014, 7.728, 12.79], [0.296, 9.447, 7.907], [5.799, 5.492, 6.684], [6.228, 3.28, 11.943], [1.553, 9.583, 10.328], [1.69, 0.085, 23.152], [5.525, 8.839, 22.673], [6.801, 0.271, 20.806], [0.322, 0.088, 24.625], [1.79, 7.514, 20.959], [9.527, 1.834, 24.253], [1.69, 7.085, 23.151], [9.527, 8.833, 24.255], [1.614, 3.472, 21.074], [9.682, 0.565, 20.536], [10.034, 7.192, 15.447], [0.847, 7.713, 18.855], [5.57, 7.088, 24.631], [8.51, 7.91, 16.479], [8.382, 0.084, 24.681], [7.465, 5.354, 20.432], [2.802, 1.835, 22.869], [0.305, 4.865, 20.325], [5.582, 0.222, 14.564], [0.868, 0.867, 16.504], [0.323, 7.088, 24.626], [8.382, 3.585, 24.68], [4.274, 8.833, 24.256], [6.939, 7.085, 23.157], [3.713, 1.819, 18.549], [0.275, 5.34, 22.668], [10.059, 1.035, 14.84], [8.05, 1.835, 22.869], [1.596, 8.995, 16.602], [1.678, 0.05, 21.073], [2.694, 2.192, 16.868], [1.69, 3.585, 23.152], [1.098, 8.072, 14.823], [8.381, 7.084, 24.682], [5.57, 0.087, 24.63], [8.051, 5.336, 22.868], [1.069, 2.575, 18.467], [5.39, 0.899, 18.987], [8.053, 8.834, 22.869], [5.571, 3.587, 24.632], [4.274, 5.334, 24.258], [2.076, 5.548, 19.496], [9.694, 3.142, 20.312], [4.275, 1.834, 24.258], [0.297, 9.097, 20.434], [3.412, 7.532, 18.868], [0.276, 8.839, 22.669], [5.524, 5.34, 22.674], [10.454, 4.812, 18.238], [0.322, 3.586, 24.624], [3.13, 3.586, 24.68], [5.23, 9.481, 19.08], [7.072, 8.13, 18.1], [8.164, 1.856, 20.551], [7.301, 1.733, 18.68], [6.939, 0.084, 23.158], [6.645, 7.1, 20.947], [9.247, 6.014, 20.564], [7.029, 3.504, 21.046], [3.13, 0.084, 24.68], [7.041, 8.822, 20.076], [0.275, 1.84, 22.667], [2.803, 8.835, 22.865], [9.69, 9.574, 17.095], [9.526, 5.335, 24.254], [6.938, 3.585, 23.157], [5.524, 1.84, 22.674], [0.847, 1.738, 20.411], [8.946, 8.7, 19.99], [3.129, 7.084, 24.679], [5.088, 7.665, 17.709], [2.802, 5.335, 22.867], [7.328, 2.141, 11.657], [7.708, 5.999, 16.556], [3.73, 9.299, 11.866], [4.821, 0.055, 15.887], [7.622, 8.905, 15.138], [0.227, 3.528, 17.509], [5.835, 5.706, 18.297], [0.972, 10.312, 18.728], [8.106, 1.171, 15.71], [5.659, 0.83, 16.956], [4.716, 9.112, 16.333], [7.33, 0.012, 14.602], [6.988, 5.027, 17.481], [1.217, 3.601, 16.341], [3.405, 0.605, 15.794], [3.463, 7.866, 12.395], [0.228, 9.829, 14.341], [2.095, 7.06, 19.472], [3.935, 6.942, 11.224], [1.895, 0.582, 12.505], [4.143, 5.171, 13.916], [0.66, 9.988, 17.271], [7.725, 2.297, 17.022], [4.401, 7.664, 13.601], [7.908, 4.59, 18.634], [6.664, 3.717, 16.735]]}, "structure_after_r2SCAN": {"cell_angstrom": [10.5, 10.5, 30.0], "elements": "O O Si Si O O O O O Si O O O Si Si Si O O Si O Si O O Si O Si O Si O O O O O O O Si Si O Si O Si Si Si O O O Si Si O Si O O O O Si O O Si O O O O O O Si O O O O O Si O Hf O O O O Hf Hf Hf O O O O O Hf O Hf O Hf O O O O Hf Hf O O Hf O O O Hf Hf Hf O O O O Hf O O Hf O O Hf Hf O O O O O O O O Hf O Hf O O O O Hf O O O Hf Hf O Hf O O Hf O O O O P O P O O O O O Al P O O P O P O O O P Al O O O", "tags": "01011100010100111110101100111011011000000010000101000001101110110101001122121222111121212111222212121112122211222112112212211112111212212221121211111111111111111111111111", "positions_angstrom": [[4.548, 9.423, 6.359], [9.842, 3.433, 9.438], [1.286, 8.733, 8.968], [0.208, 2.137, 9.95], [9.803, 2.712, 16.874], [3.522, 0.95, 10.549], [8.358, 1.677, 8.53], [8.595, 7.397, 7.823], [8.01, 4.345, 7.635], [5.19, 6.892, 10.009], [7.079, 8.586, 5.87], [9.743, 1.07, 10.786], [4.397, 6.359, 8.746], [4.321, 5.8, 7.25], [7.396, 8.599, 10.839], [2.679, 10.316, 11.272], [8.789, 8.549, 10.007], [7.27, 4.578, 12.034], [7.583, 5.854, 11.115], [0.946, 1.65, 8.512], [9.368, 7.24, 9.247], [2.76, 8.645, 8.281], [5.9, 1.119, 9.697], [4.252, 3.479, 13.992], [8.089, 6.135, 5.644], [7.242, 4.876, 6.29], [7.476, 7.312, 11.868], [4.524, 1.951, 9.821], [7.424, 10.087, 11.403], [6.336, 0.711, 5.388], [5.988, 8.318, 10.014], [2.708, 6.614, 15.198], [6.229, 2.314, 7.427], [4.123, 3.066, 15.531], [2.998, 2.977, 13.072], [0.662, 1.818, 6.901], [0.393, 9.435, 6.294], [3.767, 2.085, 8.361], [6.037, 2.273, 5.829], [2.039, 2.406, 6.325], [8.977, 3.139, 8.099], [6.831, 1.205, 8.428], [8.407, 0.859, 11.715], [0.237, 0.528, 5.995], [6.647, 10.227, 7.807], [4.456, 2.57, 5.688], [3.451, 2.866, 6.944], [4.211, 6.391, 14.756], [1.895, 8.942, 5.852], [1.698, 2.186, 12.569], [9.952, 2.892, 6.816], [6.951, 3.549, 5.318], [3.434, 4.455, 7.226], [9.718, 8.455, 5.7], [8.378, 7.651, 6.236], [5.106, 3.209, 10.721], [1.298, 2.638, 11.037], [3.227, 8.516, 6.707], [5.234, 6.478, 15.959], [0.486, 2.315, 13.614], [8.694, 0.574, 13.287], [3.613, 6.975, 6.379], [5.61, 2.899, 13.279], [6.317, 5.767, 10.113], [6.135, 9.835, 6.309], [8.908, 5.955, 10.151], [0.512, 7.299, 9.145], [2.129, 7.632, 12.724], [0.296, 9.447, 7.907], [5.799, 5.492, 6.684], [6.327, 3.228, 11.878], [1.586, 9.545, 10.341], [2.153, -0.04, 23.018], [5.988, 8.714, 22.539], [7.242, 0.153, 20.71], [0.784, -0.036, 24.491], [2.168, 7.323, 20.839], [9.99, 1.709, 24.118], [2.152, 6.96, 23.017], [9.99, 8.708, 24.121], [2.059, 3.36, 20.935], [10.121, 0.435, 20.429], [10.262, 7.03, 15.358], [1.241, 7.606, 18.734], [6.033, 6.963, 24.497], [8.79, 7.815, 16.407], [8.845, -0.041, 24.547], [7.843, 5.226, 20.286], [3.265, 1.71, 22.735], [0.72, 4.753, 20.231], [5.842, 0.111, 14.498], [1.18, 0.748, 16.382], [0.785, 6.962, 24.492], [8.844, 3.46, 24.545], [4.737, 8.708, 24.122], [7.401, 6.96, 23.023], [4.047, 1.679, 18.501], [0.737, 5.216, 22.534], [10.291, 0.934, 14.812], [8.513, 1.71, 22.735], [1.902, 8.873, 16.456], [2.118, -0.079, 20.933], [3.014, 2.057, 16.824], [2.152, 3.46, 23.018], [1.292, 7.939, 14.744], [8.844, 6.959, 24.548], [6.033, -0.038, 24.496], [8.514, 5.211, 22.734], [1.408, 2.448, 18.338], [5.754, 0.794, 18.934], [8.515, 8.709, 22.735], [6.033, 3.462, 24.497], [4.737, 5.209, 24.123], [2.469, 5.418, 19.294], [10.125, 3.024, 20.209], [4.738, 1.708, 24.124], [0.696, 8.984, 20.324], [3.796, 7.438, 18.792], [0.738, 8.714, 22.535], [5.987, 5.214, 22.54], [10.808, 4.688, 18.124], [0.784, 3.461, 24.49], [3.592, 3.461, 24.545], [5.636, 9.379, 19.0], [7.432, 7.986, 18.026], [8.596, 1.728, 20.442], [7.662, 1.62, 18.586], [7.402, -0.041, 23.024], [7.086, 6.976, 20.836], [9.628, 5.87, 20.4], [7.473, 3.373, 20.916], [3.593, -0.041, 24.546], [7.444, 8.708, 19.999], [0.737, 1.715, 22.533], [3.266, 8.71, 22.731], [10.015, 9.456, 17.013], [9.989, 5.21, 24.12], [7.401, 3.46, 23.023], [5.986, 1.715, 22.539], [1.285, 1.62, 20.311], [9.345, 8.596, 19.866], [3.592, 6.96, 24.545], [5.441, 7.545, 17.64], [3.265, 5.21, 22.733], [7.481, 2.154, 11.54], [7.954, 5.909, 16.405], [3.802, 9.259, 11.85], [5.115, -0.068, 15.841], [7.9, 8.814, 15.072], [0.581, 3.42, 17.384], [6.182, 5.572, 18.211], [1.361, 10.192, 18.59], [8.375, 1.048, 15.674], [5.954, 0.708, 16.896], [5.039, 8.983, 16.266], [7.579, -0.082, 14.558], [7.312, 4.912, 17.355], [1.571, 3.485, 16.221], [3.696, 0.469, 15.75], [3.58, 7.814, 12.375], [0.395, 9.712, 14.272], [2.471, 6.926, 19.345], [4.051, 6.896, 11.209], [1.985, 0.572, 12.492], [4.381, 5.081, 13.825], [0.991, 9.869, 17.154], [8.071, 2.223, 16.96], [4.518, 7.612, 13.573], [8.279, 4.467, 18.464], [6.985, 3.6, 16.609]]}, "run_times": ["melt and quench of 2 cells with the learned potential PET-MAD, 64 runs (170 atoms): 2,314 to 6,516 s each on 4 vCPUs (AMD EPYC, Intel Xeon).", "r²SCAN relaxation, 128 runs (170 atoms): 113 to 1,440 s each on 16 vCPUs (AMD EPYC, Intel Xeon).", "HSE06 single point, 3 runs (170 atoms): 576 to 967 s each on 16 vCPUs (AMD EPYC, Intel Xeon)."]}